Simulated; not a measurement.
{"material": "amorphous Si₀.₈In₀.₂O₁.₉ on 4H-SiC", "family": "amorphous insulators on GaN and silicon carbide", "design": {"channel": "4H-SiC", "host": "Si", "guest": "In", "share": 0.2, "nitrogen": 0}, "what": "one periodic stack of amorphous Si₀.₈In₀.₂O₁.₉ and 4H-SiC(0001), with two interfaces", "formula": "In8C120H24O88Si152", "method": "Quenched from the melt with the learned potential PET-MAD, and partly relaxed in r²SCAN with the channel's inner planes held. The barriers use this stack's line-up, HSE06 edges for the channel, and dielectric-dependent PBE0 edges for the vibrating glass. The channel is two mirrored halves, whose backs are capped with hydrogen and face each other across a gap.", "check_against_measurements": {"summary": "Barriers for holes were compared with 18 photoemission values from three groups, mostly of simple oxides on GaN. A change of insulator within one group's values was 0.63 eV off, against 1.03 eV for predicting no change, but among the metal oxides alone it was hardly better than predicting no change. Barriers for electrons failed the same check (1.6 eV off, no better than no change), and oxynitrides, the interface's own dipole and the other properties are unchecked.", "properties": {"barrier for holes": {"bar": "missed, with an error in a change of 0.63 eV, where 0.5 was allowed and predicting no change gives 1.03", "least_change_taken_as_resolved": "0.65 eV"}}, "failed": {"barrier for electrons": "an error in a change of 1.63 eV, against a bar of 0.50 and 1.60 for predicting no change"}}, "known_limit": "Against 12 measured cases on GaN and SiC, ten of this method's conduction edges were within about 0.8 eV, as often high as low. MgO's was about 3 eV too low, and that of an oxide of Al and Ti 1.5 eV too high. So a change in the barrier for electrons between insulators was no better than predicting none.", "caveats": ["By our own rule, a cell is partly crystallised if its cations' strongest Bragg peak is over half a perfect crystal's. Glassy ones have 0.15 to 0.4 of it, and some lie between.", "The hybrid's gaps of these glasses can miss those of real films by about 2 eV either way. Silica's is 9.9 eV against a measured 8.9 (Afanas'ev and Stesmans, 2000), and MgO's barriers on GaN are 2.3 eV for holes and 0.1 for electrons, against a measured 1.2 and 2.8 (Supardan and colleagues, 2019)."], "against_photoemission": "This very pair wasn't compared. In the check's SiO₂ on 4H-SiC, the insulator's conduction edge over the channel's valence edge is 0.13 eV above one group's measured value, and the barrier for holes is 0.88 eV above one group's measured value. This design may miss by another amount.", "quench_ps": 13.8, "partly_crystallised": false, "strongest_bragg_peak_of_the_cations": 0.207, "barriers_ev": {"electrons": 1.566, "holes": 2.388}, "r2scan_gap_at_one_k_point_ev": 2.351, "largest_force_left_ev_angstrom": 0.064, "structure_from_learned_potential": {"lattice_angstrom": [[9.228, 5.328, 0.0], [-9.228, 5.328, 0.0], [0.0, 0.0, 48.464]], "sites_fractional": [["Si", 0.0025, 0.5054, 0.5644], ["Si", 0.1621, 0.8382, 0.5681], ["Si", 0.9959, 0.0078, 0.5668], ["Si", 0.1678, 0.3359, 0.5644], ["Si", 0.3387, 0.6688, 0.5646], ["Si", 0.3358, 0.1691, 0.5658], ["Si", 0.4983, 0.5018, 0.5632], ["Si", 0.6698, 0.8359, 0.5642], ["Si", 0.4952, 0.9925, 0.5655], ["Si", 0.6603, 0.3307, 0.5644], ["Si", 0.8291, 0.6689, 0.5659], ["Si", 0.8348, 0.1801, 0.5657], ["C", 0.1697, 0.6741, 0.5537], ["C", 0.3309, 0.9997, 0.5535], ["C", 0.1672, 0.1671, 0.5532], ["C", 0.3321, 0.5013, 0.5514], ["C", 0.5028, 0.8338, 0.5514], ["C", 0.4978, 0.3346, 0.5514], ["C", 0.6663, 0.6683, 0.5514], ["C", 0.8329, 0.0087, 0.5529], ["C", 0.6621, 0.1645, 0.5527], ["C", 0.8308, 0.5014, 0.5533], ["C", 0.9968, 0.8376, 0.5541], ["C", 0.0025, 0.3386, 0.5515], ["Si", 0.1674, 0.6687, 0.514], ["Si", 0.3324, 0.9995, 0.514], ["Si", 0.1666, 0.1661, 0.5138], ["Si", 0.3329, 0.5002, 0.5129], ["Si", 0.5007, 0.8336, 0.513], ["Si", 0.4994, 0.3331, 0.513], ["Si", 0.6668, 0.6669, 0.513], ["Si", 0.8334, 0.002, 0.5137], ["Si", 0.6657, 0.1656, 0.5136], ["Si", 0.8326, 0.5004, 0.5137], ["Si", 0.9997, 0.8344, 0.5143], ["Si", 0.0004, 0.334, 0.5131], ["C", 0.1667, 0.5, 0.5006], ["C", 0.3333, 0.8333, 0.5006], ["C", 0.1667, 1.0, 0.5006], ["C", 0.3333, 0.3333, 0.5006], ["C", 0.5, 0.6667, 0.5006], ["C", 0.5, 0.1667, 0.5006], ["C", 0.6667, 0.5, 0.5006], ["C", 0.8333, 0.8333, 0.5006], ["C", 0.6667, 1.0, 0.5006], ["C", 0.8333, 0.3333, 0.5006], ["C", 0.0, 0.6667, 0.5006], ["C", 0.0, 0.1667, 0.5006], ["Si", 0.1667, 0.5, 0.4616], ["Si", 0.3333, 0.8333, 0.4616], ["Si", 0.1667, 1.0, 0.4616], ["Si", 0.3333, 0.3333, 0.4616], ["Si", 0.5, 0.6667, 0.4616], ["Si", 0.5, 0.1667, 0.4616], ["Si", 0.6667, 0.5, 0.4616], ["Si", 0.8333, 0.8333, 0.4616], ["Si", 0.6667, 1.0, 0.4616], ["Si", 0.8333, 0.3333, 0.4616], ["Si", 0.0, 0.6667, 0.4616], ["Si", 0.0, 0.1667, 0.4616], ["C", 0.1667, 0.6667, 0.4485], ["C", 0.3333, 0.0, 0.4485], ["C", 0.1667, 0.1667, 0.4485], ["C", 0.3333, 0.5, 0.4485], ["C", 0.5, 0.8333, 0.4485], ["C", 0.5, 0.3333, 0.4485], ["C", 0.6667, 0.6667, 0.4485], ["C", 0.8333, 0.0, 0.4485], ["C", 0.6667, 0.1667, 0.4485], ["C", 0.8333, 0.5, 0.4485], ["C", 0.0, 0.8333, 0.4485], ["C", 0.0, 0.3333, 0.4485], ["Si", 0.1667, 0.6667, 0.4096], ["Si", 0.3333, 0.0, 0.4096], ["Si", 0.1667, 0.1667, 0.4096], ["Si", 0.3333, 0.5, 0.4096], ["Si", 0.5, 0.8333, 0.4096], ["Si", 0.5, 0.3333, 0.4096], ["Si", 0.6667, 0.6667, 0.4096], ["Si", 0.8333, 0.0, 0.4096], ["Si", 0.6667, 0.1667, 0.4096], ["Si", 0.8333, 0.5, 0.4096], ["Si", 0.0, 0.8333, 0.4096], ["Si", 0.0, 0.3333, 0.4096], ["C", 1.0, 0.5, 0.3967], ["C", 0.1667, 0.8333, 0.3967], ["C", 0.0, 0.0, 0.3967], ["C", 0.1667, 0.3333, 0.3967], ["C", 0.3333, 0.6667, 0.3967], ["C", 0.3333, 0.1667, 0.3967], ["C", 0.5, 0.5, 0.3967], ["C", 0.6667, 0.8333, 0.3967], ["C", 0.5, 1.0, 0.3967], ["C", 0.6667, 0.3333, 0.3967], ["C", 0.8333, 0.6667, 0.3967], ["C", 0.8333, 0.1667, 0.3967], ["Si", 1.0, 0.5, 0.3576], ["Si", 0.1667, 0.8333, 0.3576], ["Si", 0.0, 0.0, 0.3576], ["Si", 0.1667, 0.3333, 0.3576], ["Si", 0.3333, 0.6667, 0.3576], ["Si", 0.3333, 0.1667, 0.3576], ["Si", 0.5, 0.5, 0.3576], ["Si", 0.6667, 0.8333, 0.3576], ["Si", 0.5, 1.0, 0.3576], ["Si", 0.6667, 0.3333, 0.3576], ["Si", 0.8333, 0.6667, 0.3576], ["Si", 0.8333, 0.1667, 0.3576], ["C", 0.1667, 0.6667, 0.3446], ["C", 0.3333, 0.0, 0.3446], ["C", 0.1667, 0.1667, 0.3446], ["C", 0.3333, 0.5, 0.3446], ["C", 0.5, 0.8333, 0.3446], ["C", 0.5, 0.3333, 0.3446], ["C", 0.6667, 0.6667, 0.3446], ["C", 0.8333, 0.0, 0.3446], ["C", 0.6667, 0.1667, 0.3446], ["C", 0.8333, 0.5, 0.3446], ["C", 0.0, 0.8333, 0.3446], ["C", 0.0, 0.3333, 0.3446], ["H", 0.1667, 0.6667, 0.3226], ["H", 0.3333, 0.0, 0.3226], ["H", 0.1667, 0.1667, 0.3226], ["H", 0.3333, 0.5, 0.3226], ["H", 0.5, 0.8333, 0.3226], ["H", 0.5, 0.3333, 0.3226], ["H", 0.6667, 0.6667, 0.3226], ["H", 0.8333, 0.0, 0.3226], ["H", 0.6667, 0.1667, 0.3226], ["H", 0.8333, 0.5, 0.3226], ["H", 0.0, 0.8333, 0.3226], ["H", 0.0, 0.3333, 0.3226], ["Si", 1.0, 0.5048, 0.0024], ["Si", 0.1691, 0.8359, 0.0024], ["Si", 0.0047, 0.9994, 0.9988], ["Si", 0.1655, 0.3451, 0.9976], ["Si", 0.3336, 0.6704, 0.9999], ["Si", 0.3396, 0.1754, 0.998], ["Si", 0.5036, 0.5004, 0.9997], ["Si", 0.6702, 0.8359, 0.9976], ["Si", 0.5042, 0.0064, 0.9999], ["Si", 0.6704, 0.3337, 0.0012], ["Si", 0.8369, 0.6712, 0.0012], ["Si", 0.834, 0.1686, 0.0003], ["C", 0.1695, 0.6696, 0.0146], ["C", 0.337, 0.0066, 0.0121], ["C", 0.1691, 0.174, 0.0097], ["C", 0.3358, 0.5033, 0.012], ["C", 0.5027, 0.8368, 0.0112], ["C", 0.5036, 0.3352, 0.0132], ["C", 0.6678, 0.6696, 0.0121], ["C", 0.8372, 0.0016, 0.0113], ["C", 0.6693, 0.1678, 0.0144], ["C", 0.8328, 0.5026, 0.0135], ["C", 0.0025, 0.8368, 0.0148], ["C", 0.9994, 0.3353, 0.0132], ["Si", 0.1674, 0.6671, 0.0527], ["Si", 0.3344, 0.002, 0.0517], ["Si", 0.1671, 0.1684, 0.0508], ["Si", 0.3334, 0.5001, 0.0515], ["Si", 0.5007, 0.8339, 0.0513], ["Si", 0.5003, 0.3332, 0.052], ["Si", 0.6666, 0.6675, 0.0516], ["Si", 0.834, 0.9998, 0.0513], ["Si", 0.667, 0.1667, 0.0525], ["Si", 0.833, 0.5004, 0.0524], ["Si", 0.0001, 0.8341, 0.0527], ["Si", 0.0, 0.3331, 0.0521], ["C", 0.1667, 0.5, 0.0648], ["C", 0.3333, 0.8333, 0.0648], ["C", 0.1667, 1.0, 0.0648], ["C", 0.3333, 0.3333, 0.0648], ["C", 0.5, 0.6667, 0.0648], ["C", 0.5, 0.1667, 0.0648], ["C", 0.6667, 0.5, 0.0648], ["C", 0.8333, 0.8333, 0.0648], ["C", 0.6667, 1.0, 0.0648], ["C", 0.8333, 0.3333, 0.0648], ["C", 0.0, 0.6667, 0.0648], ["C", 0.0, 0.1667, 0.0648], ["Si", 0.1667, 0.5, 0.1039], ["Si", 0.3333, 0.8333, 0.1039], ["Si", 0.1667, 1.0, 0.1039], ["Si", 0.3333, 0.3333, 0.1039], ["Si", 0.5, 0.6667, 0.1039], ["Si", 0.5, 0.1667, 0.1039], ["Si", 0.6667, 0.5, 0.1039], ["Si", 0.8333, 0.8333, 0.1039], ["Si", 0.6667, 1.0, 0.1039], ["Si", 0.8333, 0.3333, 0.1039], ["Si", 0.0, 0.6667, 0.1039], ["Si", 0.0, 0.1667, 0.1039], ["C", 0.1667, 0.6667, 0.1169], ["C", 0.3333, 0.0, 0.1169], ["C", 0.1667, 0.1667, 0.1169], ["C", 0.3333, 0.5, 0.1169], ["C", 0.5, 0.8333, 0.1169], ["C", 0.5, 0.3333, 0.1169], ["C", 0.6667, 0.6667, 0.1169], ["C", 0.8333, 0.0, 0.1169], ["C", 0.6667, 0.1667, 0.1169], ["C", 0.8333, 0.5, 0.1169], ["C", 0.0, 0.8333, 0.1169], ["C", 0.0, 0.3333, 0.1169], ["Si", 0.1667, 0.6667, 0.1559], ["Si", 0.3333, 0.0, 0.1559], ["Si", 0.1667, 0.1667, 0.1559], ["Si", 0.3333, 0.5, 0.1559], ["Si", 0.5, 0.8333, 0.1559], ["Si", 0.5, 0.3333, 0.1559], ["Si", 0.6667, 0.6667, 0.1559], ["Si", 0.8333, 0.0, 0.1559], ["Si", 0.6667, 0.1667, 0.1559], ["Si", 0.8333, 0.5, 0.1559], ["Si", 0.0, 0.8333, 0.1559], ["Si", 0.0, 0.3333, 0.1559], ["C", 1.0, 0.5, 0.1687], ["C", 0.1667, 0.8333, 0.1687], ["C", 0.0, 0.0, 0.1687], ["C", 0.1667, 0.3333, 0.1687], ["C", 0.3333, 0.6667, 0.1687], ["C", 0.3333, 0.1667, 0.1687], ["C", 0.5, 0.5, 0.1687], ["C", 0.6667, 0.8333, 0.1687], ["C", 0.5, 1.0, 0.1687], ["C", 0.6667, 0.3333, 0.1687], ["C", 0.8333, 0.6667, 0.1687], ["C", 0.8333, 0.1667, 0.1687], ["Si", 1.0, 0.5, 0.2078], ["Si", 0.1667, 0.8333, 0.2078], ["Si", 0.0, 0.0, 0.2078], ["Si", 0.1667, 0.3333, 0.2078], ["Si", 0.3333, 0.6667, 0.2078], ["Si", 0.3333, 0.1667, 0.2078], ["Si", 0.5, 0.5, 0.2078], ["Si", 0.6667, 0.8333, 0.2078], ["Si", 0.5, 1.0, 0.2078], ["Si", 0.6667, 0.3333, 0.2078], ["Si", 0.8333, 0.6667, 0.2078], ["Si", 0.8333, 0.1667, 0.2078], ["C", 0.1667, 0.6667, 0.2208], ["C", 0.3333, 0.0, 0.2208], ["C", 0.1667, 0.1667, 0.2208], ["C", 0.3333, 0.5, 0.2208], ["C", 0.5, 0.8333, 0.2208], ["C", 0.5, 0.3333, 0.2208], ["C", 0.6667, 0.6667, 0.2208], ["C", 0.8333, 0.0, 0.2208], ["C", 0.6667, 0.1667, 0.2208], ["C", 0.8333, 0.5, 0.2208], ["C", 0.0, 0.8333, 0.2208], ["C", 0.0, 0.3333, 0.2208], ["H", 0.1667, 0.6667, 0.2429], ["H", 0.3333, 0.0, 0.2429], ["H", 0.1667, 0.1667, 0.2429], ["H", 0.3333, 0.5, 0.2429], ["H", 0.5, 0.8333, 0.2429], ["H", 0.5, 0.3333, 0.2429], ["H", 0.6667, 0.6667, 0.2429], ["H", 0.8333, 0.0, 0.2429], ["H", 0.6667, 0.1667, 0.2429], ["H", 0.8333, 0.5, 0.2429], ["H", 0.0, 0.8333, 0.2429], ["H", 0.0, 0.3333, 0.2429], ["O", 0.5596, 0.3602, 0.9223], ["O", 0.7763, 0.9431, 0.6933], ["O", 0.4986, 0.1259, 0.6413], ["O", 0.3693, 0.6761, 0.5977], ["Si", 0.9223, 0.3697, 0.6188], ["O", 0.6845, 0.1981, 0.9194], ["O", 0.5207, 0.9879, 0.7601], ["O", 0.8682, 0.8699, 0.6418], ["In", 0.3825, 0.0557, 0.846], ["O", 0.6381, 0.3093, 0.5978], ["O", 0.9022, 0.8564, 0.8692], ["O", 0.7212, 0.8897, 0.7448], ["O", 0.6774, 0.838, 0.9641], ["O", 0.0504, 0.383, 0.6386], ["Si", 0.6989, 0.3618, 0.9079], ["Si", 0.3057, 0.5385, 0.7189], ["Si", 0.5675, 0.077, 0.7891], ["Si", 0.7483, 0.7562, 0.619], ["Si", 0.8775, 0.9801, 0.8846], ["Si", 0.6225, 0.0294, 0.8946], ["Si", 0.5313, 0.5152, 0.7901], ["O", 0.002, 0.2891, 0.7781], ["Si", 0.4208, 0.8124, 0.6192], ["O", 0.9773, 0.0227, 0.6], ["Si", 0.5029, 0.2415, 0.619], ["O", 0.5654, 0.2701, 0.729], ["O", 0.3076, 0.6607, 0.9661], ["O", 0.939, 0.6766, 0.8333], ["O", 0.9595, 0.2152, 0.8296], ["O", 0.4756, 0.0071, 0.6874], ["O", 0.955, 0.1492, 0.7308], ["O", 0.4615, 0.9952, 0.8142], ["O", 0.171, 0.9179, 0.8553], ["Si", 0.8814, 0.5351, 0.6608], ["O", 0.7405, 0.0104, 0.8766], ["Si", 0.0458, 0.2765, 0.8587], ["O", 0.6639, 0.5276, 0.8073], ["O", 0.8497, 0.4887, 0.9205], ["O", 0.0068, 0.6616, 0.88], ["Si", 0.8554, 0.9801, 0.7244], ["O", 0.3251, 0.3633, 0.9244], ["O", 0.375, 0.2381, 0.841], ["In", 0.7824, 0.7457, 0.6879], ["O", 0.9488, 0.4802, 0.684], ["O", 0.3601, 0.2008, 0.9641], ["Si", 0.6732, 0.8377, 0.9304], ["O", 0.0151, 0.1378, 0.8785], ["O", 0.1075, 0.1717, 0.6424], ["O", 0.13, 0.5831, 0.9228], ["O", 0.2024, 0.5977, 0.7069], ["O", 0.1722, 0.3339, 0.5975], ["O", 0.3786, 0.1904, 0.6862], ["O", 0.7362, 0.1268, 0.7964], ["Si", 0.1566, 0.8136, 0.635], ["Si", 0.0099, 0.7944, 0.8586], ["O", 0.6776, 0.3154, 0.9673], ["Si", 0.8935, 0.2611, 0.8039], ["O", 0.6986, 0.366, 0.8754], ["O", 0.2195, 0.3645, 0.8534], ["O", 0.1561, 0.8328, 0.969], ["In", 0.4938, 0.3905, 0.7071], ["Si", 0.1538, 0.5321, 0.9534], ["O", 0.6461, 0.6361, 0.7214], ["O", 0.5386, 0.8386, 0.6416], ["O", 0.2059, 0.4011, 0.7396], ["O", 0.4752, 0.9567, 0.5987], ["In", 0.8853, 0.4678, 0.8519], ["O", 0.1549, 0.3835, 0.9644], ["O", 0.0022, 0.5074, 0.5978], ["O", 0.5883, 0.6808, 0.9178], ["Si", 0.033, 0.5454, 0.7125], ["O", 0.8372, 0.9278, 0.917], ["Si", 0.6172, 0.3515, 0.7598], ["O", 0.4969, 0.5163, 0.8571], ["Si", 0.6733, 0.1711, 0.954], ["In", 0.653, 0.0038, 0.6672], ["O", 0.4355, 0.6828, 0.7337], ["Si", 0.0106, 0.822, 0.9554], ["Si", 0.0495, 0.8293, 0.7378], ["O", 0.8191, 0.4038, 0.6382], ["O", 0.5676, 0.2285, 0.783], ["Si", 0.3869, 0.071, 0.6682], ["O", 0.5018, 0.4127, 0.7619], ["O", 0.0105, 0.5158, 0.969], ["O", 0.2117, 0.9538, 0.7321], ["O", 0.814, 0.167, 0.9661], ["O", 0.6848, 0.8299, 0.5979], ["O", 0.7542, 0.5557, 0.6744], ["O", 0.4988, 0.0368, 0.8792], ["Si", 0.0332, 0.3109, 0.7459], ["O", 0.0132, 0.6826, 0.7202], ["O", 0.2262, 0.9557, 0.6553], ["Si", 0.5945, 0.7184, 0.7443], ["O", 0.9958, 0.7928, 0.7688], ["O", 0.5258, 0.0333, 0.9661], ["O", 0.4966, 0.5015, 0.5965], ["O", 0.3839, 0.447, 0.808], ["O", 0.8914, 0.4114, 0.8111], ["O", 0.3568, 0.1764, 0.5996], ["Si", 0.1681, 0.3367, 0.6309], ["Si", 0.0064, 0.6254, 0.9127], ["O", 0.9928, 0.3797, 0.8722], ["O", 0.0231, 0.7769, 0.9245], ["O", 0.0019, 0.6908, 0.6473], ["O", 0.9694, 0.4082, 0.7332], ["O", 0.2726, 0.7607, 0.636], ["O", 0.8337, 0.0955, 0.6429], ["O", 0.0116, 0.9708, 0.9651], ["O", 0.5119, 0.3665, 0.639], ["O", 0.3718, 0.4765, 0.6964], ["O", 0.8595, 0.6882, 0.9678], ["In", 0.8694, 0.6085, 0.7919], ["O", 0.9452, 0.8889, 0.72], ["Si", 0.4839, 0.4944, 0.6295], ["Si", 0.3688, 0.383, 0.8394], ["Si", 0.4351, 0.3474, 0.9446], ["O", 0.8467, 0.2263, 0.5985], ["O", 0.5925, 0.9302, 0.9218], ["O", 0.3277, 0.4571, 0.6407], ["Si", 0.9456, 0.047, 0.6325], ["In", 0.4524, 0.5082, 0.8959], ["O", 0.6211, 0.6459, 0.6399], ["In", 0.4263, 0.0388, 0.7301], ["O", 0.5772, 0.6713, 0.7761], ["O", 0.1466, 0.847, 0.602], ["O", 0.5083, 0.4841, 0.9663], ["O", 0.7814, 0.4746, 0.7581], ["O", 0.8151, 0.6772, 0.6]]}, "structure_after_r2scan": {"lattice_angstrom": [[9.228, 5.328, 0.0], [-9.228, 5.328, 0.0], [0.0, 0.0, 48.464]], "sites_fractional": [["Si", 0.0012, 0.5017, 0.5647], ["Si", 0.1614, 0.8348, 0.5681], ["Si", 0.9955, 0.0048, 0.5667], ["Si", 0.1673, 0.3332, 0.5645], ["Si", 0.3376, 0.6658, 0.5646], ["Si", 0.3351, 0.1663, 0.5658], ["Si", 0.4976, 0.4991, 0.5636], ["Si", 0.6691, 0.8328, 0.5644], ["Si", 0.4944, 0.9895, 0.5657], ["Si", 0.6594, 0.3277, 0.5648], ["Si", 0.8285, 0.6659, 0.5659], ["Si", 0.8338, 0.1762, 0.5657], ["C", 0.1684, 0.6708, 0.5539], ["C", 0.3303, 0.9972, 0.5536], ["C", 0.1666, 0.1648, 0.5533], ["C", 0.3316, 0.4987, 0.5515], ["C", 0.5023, 0.8314, 0.5515], ["C", 0.4975, 0.3325, 0.5516], ["C", 0.6653, 0.6655, 0.5515], ["C", 0.832, 0.0055, 0.553], ["C", 0.6614, 0.162, 0.5529], ["C", 0.8302, 0.4986, 0.5535], ["C", 0.9964, 0.835, 0.5541], ["C", 0.0018, 0.3357, 0.5517], ["Si", 0.1673, 0.668, 0.5141], ["Si", 0.3324, 0.9991, 0.5141], ["Si", 0.1666, 0.1657, 0.5139], ["Si", 0.3328, 0.4998, 0.513], ["Si", 0.5008, 0.8332, 0.5131], ["Si", 0.4994, 0.3329, 0.5132], ["Si", 0.6665, 0.6664, 0.5131], ["Si", 0.8331, 0.0014, 0.5138], ["Si", 0.6654, 0.165, 0.5137], ["Si", 0.8323, 0.4998, 0.5139], ["Si", 0.9996, 0.834, 0.5143], ["Si", 0.0004, 0.3335, 0.5132], ["C", 0.1667, 0.5, 0.5006], ["C", 0.3333, 0.8333, 0.5006], ["C", 0.1667, 1.0, 0.5006], ["C", 0.3333, 0.3333, 0.5006], ["C", 0.5, 0.6667, 0.5006], ["C", 0.5, 0.1667, 0.5006], ["C", 0.6667, 0.5, 0.5006], ["C", 0.8333, 0.8333, 0.5006], ["C", 0.6667, 1.0, 0.5006], ["C", 0.8333, 0.3333, 0.5006], ["C", 0.0, 0.6667, 0.5006], ["C", 0.0, 0.1667, 0.5006], ["Si", 0.1667, 0.5, 0.4616], ["Si", 0.3333, 0.8333, 0.4616], ["Si", 0.1667, 1.0, 0.4616], ["Si", 0.3333, 0.3333, 0.4616], ["Si", 0.5, 0.6667, 0.4616], ["Si", 0.5, 0.1667, 0.4616], ["Si", 0.6667, 0.5, 0.4616], ["Si", 0.8333, 0.8333, 0.4616], ["Si", 0.6667, 1.0, 0.4616], ["Si", 0.8333, 0.3333, 0.4616], ["Si", 0.0, 0.6667, 0.4616], ["Si", 0.0, 0.1667, 0.4616], ["C", 0.1667, 0.6667, 0.4485], ["C", 0.3333, 0.0, 0.4485], ["C", 0.1667, 0.1667, 0.4485], ["C", 0.3333, 0.5, 0.4485], ["C", 0.5, 0.8333, 0.4485], ["C", 0.5, 0.3333, 0.4485], ["C", 0.6667, 0.6667, 0.4485], ["C", 0.8333, 0.0, 0.4485], ["C", 0.6667, 0.1667, 0.4485], ["C", 0.8333, 0.5, 0.4485], ["C", 0.0, 0.8333, 0.4485], ["C", 0.0, 0.3333, 0.4485], ["Si", 0.1667, 0.6667, 0.4096], ["Si", 0.3333, 0.0, 0.4096], ["Si", 0.1667, 0.1667, 0.4096], ["Si", 0.3333, 0.5, 0.4096], ["Si", 0.5, 0.8333, 0.4096], ["Si", 0.5, 0.3333, 0.4096], ["Si", 0.6667, 0.6667, 0.4096], ["Si", 0.8333, 0.0, 0.4096], ["Si", 0.6667, 0.1667, 0.4096], ["Si", 0.8333, 0.5, 0.4096], ["Si", 0.0, 0.8333, 0.4096], ["Si", 0.0, 0.3333, 0.4096], ["C", 1.0, 0.5, 0.3967], ["C", 0.1667, 0.8333, 0.3967], ["C", 0.0, 0.0, 0.3967], ["C", 0.1667, 0.3333, 0.3967], ["C", 0.3333, 0.6667, 0.3967], ["C", 0.3333, 0.1667, 0.3967], ["C", 0.5, 0.5, 0.3967], ["C", 0.6667, 0.8333, 0.3967], ["C", 0.5, 1.0, 0.3967], ["C", 0.6667, 0.3333, 0.3967], ["C", 0.8333, 0.6667, 0.3967], ["C", 0.8333, 0.1667, 0.3967], ["Si", 1.0, 0.5, 0.3576], ["Si", 0.1667, 0.8333, 0.3576], ["Si", 0.0, 0.0, 0.3576], ["Si", 0.1667, 0.3333, 0.3576], ["Si", 0.3333, 0.6667, 0.3576], ["Si", 0.3333, 0.1667, 0.3576], ["Si", 0.5, 0.5, 0.3576], ["Si", 0.6667, 0.8333, 0.3576], ["Si", 0.5, 1.0, 0.3576], ["Si", 0.6667, 0.3333, 0.3576], ["Si", 0.8333, 0.6667, 0.3576], ["Si", 0.8333, 0.1667, 0.3576], ["C", 0.1667, 0.6667, 0.3446], ["C", 0.3333, 0.0, 0.3446], ["C", 0.1667, 0.1667, 0.3446], ["C", 0.3333, 0.5, 0.3446], ["C", 0.5, 0.8333, 0.3446], ["C", 0.5, 0.3333, 0.3446], ["C", 0.6667, 0.6667, 0.3446], ["C", 0.8333, 0.0, 0.3446], ["C", 0.6667, 0.1667, 0.3446], ["C", 0.8333, 0.5, 0.3446], ["C", 0.0, 0.8333, 0.3446], ["C", 0.0, 0.3333, 0.3446], ["H", 0.1667, 0.6667, 0.3226], ["H", 0.3333, 0.0, 0.3226], ["H", 0.1667, 0.1667, 0.3226], ["H", 0.3333, 0.5, 0.3226], ["H", 0.5, 0.8333, 0.3226], ["H", 0.5, 0.3333, 0.3226], ["H", 0.6667, 0.6667, 0.3226], ["H", 0.8333, 0.0, 0.3226], ["H", 0.6667, 0.1667, 0.3226], ["H", 0.8333, 0.5, 0.3226], ["H", 0.0, 0.8333, 0.3226], ["H", 0.0, 0.3333, 0.3226], ["Si", 0.9991, 0.5022, 0.0024], ["Si", 0.1677, 0.8332, 0.0023], ["Si", 0.0031, 0.9965, 0.9987], ["Si", 0.1646, 0.3418, 0.9979], ["Si", 0.3321, 0.6672, 0.9999], ["Si", 0.338, 0.1722, 0.9982], ["Si", 0.502, 0.4973, 0.9998], ["Si", 0.6684, 0.8324, 0.9979], ["Si", 0.5026, 0.0031, 0.0001], ["Si", 0.6689, 0.331, 0.0013], ["Si", 0.8355, 0.6683, 0.0013], ["Si", 0.8331, 0.1661, 0.0004], ["C", 0.1685, 0.6677, 0.0145], ["C", 0.3356, 0.0037, 0.0121], ["C", 0.1676, 0.171, 0.0098], ["C", 0.3353, 0.501, 0.0122], ["C", 0.5014, 0.834, 0.0113], ["C", 0.5024, 0.3327, 0.0133], ["C", 0.6665, 0.6667, 0.0122], ["C", 0.8359, 0.999, 0.0113], ["C", 0.6681, 0.1654, 0.0145], ["C", 0.832, 0.5002, 0.0135], ["C", 0.0014, 0.8344, 0.0148], ["C", 0.9984, 0.3329, 0.0133], ["Si", 0.1672, 0.6668, 0.0526], ["Si", 0.3341, 0.0014, 0.0516], ["Si", 0.1667, 0.1678, 0.0507], ["Si", 0.3334, 0.4998, 0.0514], ["Si", 0.5003, 0.8332, 0.0513], ["Si", 0.5002, 0.3328, 0.052], ["Si", 0.6663, 0.6668, 0.0515], ["Si", 0.8338, 0.9995, 0.0512], ["Si", 0.6668, 0.1663, 0.0525], ["Si", 0.8328, 0.4999, 0.0523], ["Si", 0.9999, 0.8336, 0.0526], ["Si", 0.9997, 0.3326, 0.052], ["C", 0.1667, 0.5, 0.0648], ["C", 0.3333, 0.8333, 0.0648], ["C", 0.1667, 1.0, 0.0648], ["C", 0.3333, 0.3333, 0.0648], ["C", 0.5, 0.6667, 0.0648], ["C", 0.5, 0.1667, 0.0648], ["C", 0.6667, 0.5, 0.0648], ["C", 0.8333, 0.8333, 0.0648], ["C", 0.6667, 1.0, 0.0648], ["C", 0.8333, 0.3333, 0.0648], ["C", 0.0, 0.6667, 0.0648], ["C", 0.0, 0.1667, 0.0648], ["Si", 0.1667, 0.5, 0.1039], ["Si", 0.3333, 0.8333, 0.1039], ["Si", 0.1667, 1.0, 0.1039], ["Si", 0.3333, 0.3333, 0.1039], ["Si", 0.5, 0.6667, 0.1039], ["Si", 0.5, 0.1667, 0.1039], ["Si", 0.6667, 0.5, 0.1039], ["Si", 0.8333, 0.8333, 0.1039], ["Si", 0.6667, 1.0, 0.1039], ["Si", 0.8333, 0.3333, 0.1039], ["Si", 0.0, 0.6667, 0.1039], ["Si", 0.0, 0.1667, 0.1039], ["C", 0.1667, 0.6667, 0.1169], ["C", 0.3333, 0.0, 0.1169], ["C", 0.1667, 0.1667, 0.1169], ["C", 0.3333, 0.5, 0.1169], ["C", 0.5, 0.8333, 0.1169], ["C", 0.5, 0.3333, 0.1169], ["C", 0.6667, 0.6667, 0.1169], ["C", 0.8333, 0.0, 0.1169], ["C", 0.6667, 0.1667, 0.1169], ["C", 0.8333, 0.5, 0.1169], ["C", 0.0, 0.8333, 0.1169], ["C", 0.0, 0.3333, 0.1169], ["Si", 0.1667, 0.6667, 0.1559], ["Si", 0.3333, 0.0, 0.1559], ["Si", 0.1667, 0.1667, 0.1559], ["Si", 0.3333, 0.5, 0.1559], ["Si", 0.5, 0.8333, 0.1559], ["Si", 0.5, 0.3333, 0.1559], ["Si", 0.6667, 0.6667, 0.1559], ["Si", 0.8333, 0.0, 0.1559], ["Si", 0.6667, 0.1667, 0.1559], ["Si", 0.8333, 0.5, 0.1559], ["Si", 0.0, 0.8333, 0.1559], ["Si", 0.0, 0.3333, 0.1559], ["C", 1.0, 0.5, 0.1687], ["C", 0.1667, 0.8333, 0.1687], ["C", 0.0, 0.0, 0.1687], ["C", 0.1667, 0.3333, 0.1687], ["C", 0.3333, 0.6667, 0.1687], ["C", 0.3333, 0.1667, 0.1687], ["C", 0.5, 0.5, 0.1687], ["C", 0.6667, 0.8333, 0.1687], ["C", 0.5, 1.0, 0.1687], ["C", 0.6667, 0.3333, 0.1687], ["C", 0.8333, 0.6667, 0.1687], ["C", 0.8333, 0.1667, 0.1687], ["Si", 1.0, 0.5, 0.2078], ["Si", 0.1667, 0.8333, 0.2078], ["Si", 0.0, 0.0, 0.2078], ["Si", 0.1667, 0.3333, 0.2078], ["Si", 0.3333, 0.6667, 0.2078], ["Si", 0.3333, 0.1667, 0.2078], ["Si", 0.5, 0.5, 0.2078], ["Si", 0.6667, 0.8333, 0.2078], ["Si", 0.5, 1.0, 0.2078], ["Si", 0.6667, 0.3333, 0.2078], ["Si", 0.8333, 0.6667, 0.2078], ["Si", 0.8333, 0.1667, 0.2078], ["C", 0.1667, 0.6667, 0.2208], ["C", 0.3333, 0.0, 0.2208], ["C", 0.1667, 0.1667, 0.2208], ["C", 0.3333, 0.5, 0.2208], ["C", 0.5, 0.8333, 0.2208], ["C", 0.5, 0.3333, 0.2208], ["C", 0.6667, 0.6667, 0.2208], ["C", 0.8333, 0.0, 0.2208], ["C", 0.6667, 0.1667, 0.2208], ["C", 0.8333, 0.5, 0.2208], ["C", 0.0, 0.8333, 0.2208], ["C", 0.0, 0.3333, 0.2208], ["H", 0.1667, 0.6667, 0.2429], ["H", 0.3333, 0.0, 0.2429], ["H", 0.1667, 0.1667, 0.2429], ["H", 0.3333, 0.5, 0.2429], ["H", 0.5, 0.8333, 0.2429], ["H", 0.5, 0.3333, 0.2429], ["H", 0.6667, 0.6667, 0.2429], ["H", 0.8333, 0.0, 0.2429], ["H", 0.6667, 0.1667, 0.2429], ["H", 0.8333, 0.5, 0.2429], ["H", 0.0, 0.8333, 0.2429], ["H", 0.0, 0.3333, 0.2429], ["O", 0.5569, 0.3531, 0.9223], ["O", 0.7773, 0.9295, 0.6944], ["O", 0.4965, 0.1197, 0.6414], ["O", 0.3683, 0.6713, 0.5976], ["Si", 0.9211, 0.3616, 0.6188], ["O", 0.6791, 0.1877, 0.92], ["O", 0.5173, 0.9672, 0.7605], ["O", 0.87, 0.8637, 0.6417], ["In", 0.3769, 0.0386, 0.846], ["O", 0.6361, 0.3043, 0.5982], ["O", 0.8963, 0.8397, 0.8699], ["O", 0.7267, 0.874, 0.746], ["O", 0.6731, 0.8294, 0.9644], ["O", 0.0488, 0.3746, 0.6387], ["Si", 0.6949, 0.3499, 0.9083], ["Si", 0.3109, 0.5242, 0.7195], ["Si", 0.5641, 0.0581, 0.7893], ["Si", 0.7484, 0.7505, 0.619], ["Si", 0.8726, 0.9648, 0.885], ["Si", 0.6155, 0.0112, 0.8946], ["Si", 0.5285, 0.4935, 0.79], ["O", 0.0015, 0.278, 0.7782], ["Si", 0.4196, 0.8064, 0.6192], ["O", 0.9778, 0.0181, 0.6001], ["Si", 0.5003, 0.2354, 0.6192], ["O", 0.5701, 0.2531, 0.7291], ["O", 0.3052, 0.6556, 0.9662], ["O", 0.9302, 0.659, 0.8339], ["O", 0.9539, 0.1968, 0.8296], ["O", 0.4743, 0.9934, 0.6872], ["O", 0.9608, 0.1336, 0.7318], ["O", 0.4614, 0.9787, 0.815], ["O", 0.1644, 0.9015, 0.8548], ["Si", 0.8834, 0.5264, 0.661], ["O", 0.7347, 0.9933, 0.8768], ["Si", 0.0409, 0.2591, 0.8586], ["O", 0.659, 0.5006, 0.807], ["O", 0.846, 0.4774, 0.9207], ["O", 0.003, 0.648, 0.8804], ["Si", 0.8596, 0.9651, 0.7253], ["O", 0.3234, 0.3569, 0.9243], ["O", 0.3747, 0.2245, 0.843], ["In", 0.7822, 0.7323, 0.6884], ["O", 0.9578, 0.4757, 0.6834], ["O", 0.3573, 0.1953, 0.9643], ["Si", 0.6701, 0.8251, 0.9308], ["O", 0.0104, 0.1215, 0.8786], ["O", 0.1087, 0.1662, 0.6425], ["O", 0.1272, 0.5744, 0.9229], ["O", 0.2085, 0.5839, 0.7073], ["O", 0.1727, 0.3304, 0.5977], ["O", 0.379, 0.1769, 0.6874], ["O", 0.7346, 0.1139, 0.7959], ["Si", 0.1551, 0.806, 0.6349], ["Si", 0.0034, 0.7782, 0.8588], ["O", 0.6747, 0.3104, 0.9675], ["Si", 0.8918, 0.2468, 0.8039], ["O", 0.6935, 0.3515, 0.8758], ["O", 0.2134, 0.3465, 0.8527], ["O", 0.1534, 0.8294, 0.9689], ["In", 0.5017, 0.3782, 0.7074], ["Si", 0.1528, 0.5255, 0.9534], ["O", 0.6508, 0.6214, 0.7223], ["O", 0.536, 0.8288, 0.6417], ["O", 0.2102, 0.3889, 0.7406], ["O", 0.4735, 0.9513, 0.599], ["In", 0.8814, 0.4516, 0.8527], ["O", 0.1544, 0.3782, 0.9646], ["O", 0.0008, 0.5002, 0.5981], ["O", 0.5896, 0.6681, 0.9182], ["Si", 0.0393, 0.5326, 0.7124], ["O", 0.8346, 0.9169, 0.9176], ["Si", 0.6167, 0.3317, 0.7601], ["O", 0.4908, 0.506, 0.8563], ["Si", 0.6712, 0.1663, 0.9545], ["In", 0.6534, 0.9899, 0.6679], ["O", 0.4405, 0.6685, 0.7343], ["Si", 0.008, 0.8177, 0.9552], ["Si", 0.0504, 0.8126, 0.7388], ["O", 0.8182, 0.3944, 0.6386], ["O", 0.5578, 0.206, 0.7828], ["Si", 0.3865, 0.0601, 0.6684], ["O", 0.5023, 0.3946, 0.7614], ["O", 0.0102, 0.5112, 0.969], ["O", 0.2127, 0.9397, 0.7342], ["O", 0.8126, 0.1636, 0.9663], ["O", 0.6849, 0.8252, 0.5982], ["O", 0.7543, 0.5413, 0.6755], ["O", 0.4928, 0.021, 0.8795], ["Si", 0.0368, 0.297, 0.7461], ["O", 0.0195, 0.6682, 0.7211], ["O", 0.2249, 0.947, 0.6556], ["Si", 0.5987, 0.7032, 0.7452], ["O", 0.991, 0.7723, 0.7694], ["O", 0.5243, 0.028, 0.9663], ["O", 0.4968, 0.4975, 0.597], ["O", 0.3798, 0.4234, 0.8075], ["O", 0.8903, 0.3965, 0.8118], ["O", 0.3552, 0.1719, 0.5998], ["Si", 0.1683, 0.3311, 0.631], ["Si", 0.0027, 0.6155, 0.9132], ["O", 0.9873, 0.3612, 0.8724], ["O", 0.0181, 0.7671, 0.9245], ["O", 0.9998, 0.6837, 0.6474], ["O", 0.9721, 0.3906, 0.732], ["O", 0.271, 0.7533, 0.6361], ["O", 0.8338, 0.0862, 0.6436], ["O", 0.0093, 0.9663, 0.9652], ["O", 0.5082, 0.3592, 0.6396], ["O", 0.3767, 0.4619, 0.6971], ["O", 0.8579, 0.6844, 0.9679], ["In", 0.8674, 0.5878, 0.7925], ["O", 0.9474, 0.8723, 0.7204], ["Si", 0.4836, 0.4893, 0.63], ["Si", 0.3642, 0.3668, 0.8394], ["Si", 0.4319, 0.341, 0.9449], ["O", 0.845, 0.2183, 0.5988], ["O", 0.5865, 0.9145, 0.9219], ["O", 0.3273, 0.453, 0.641], ["Si", 0.9468, 0.0404, 0.6326], ["In", 0.4569, 0.4958, 0.8955], ["O", 0.624, 0.6393, 0.6405], ["In", 0.4265, 0.0232, 0.7303], ["O", 0.578, 0.6522, 0.7768], ["O", 0.1455, 0.8405, 0.602], ["O", 0.5048, 0.4779, 0.9664], ["O", 0.7822, 0.4518, 0.759], ["O", 0.8143, 0.6717, 0.5999]]}, "definitions": "The barrier for holes is the channel's valence edge less the insulator's, and that for electrons is the insulator's conduction edge less the channel's. By our own rule, the glass's valence edge passes over one filled level for every 20 anions, which in oxides usually puts it 0.2 to 0.7 eV under the highest, and with nitrogen can put it further. Its conduction edge passes over up to as many empty levels that are spread over fewer than ten atoms.", "run_times": ["r²SCAN and HSE06 on the channel's crystal (8 atoms): 8 s on 16 vCPUs (Intel Xeon).", "melt, quench and vibrations of the glass with PET-MAD, 6 runs (116 atoms): 4,463 to 4,695 s each on 4 vCPUs (AMD EPYC).", "r²SCAN relaxation of the glass in the DFT code, 6 runs (116 atoms): 132 to 743 s each on 16 vCPUs (AMD EPYC, Intel Xeon).", "levels of the glass in the DFT code, once with HSE06 and twice with dielectric-dependent PBE0, 6 runs (116 atoms): 223 to 407 s each on 16 vCPUs (AMD EPYC).", "melt and quench of the insulator on the channel with PET-MAD, 10 runs (296 atoms): 887 to 1,722 s each on 16 vCPUs (AMD EPYC, Intel Xeon).", "r²SCAN relaxation of the stack in the DFT code, 10 runs (392 atoms): 212 to 530 s each on 16 vCPUs (AMD EPYC, Intel Xeon)."]}